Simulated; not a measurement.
{"formula": "NaLi2PO4", "space_group": "Pnma", "property": "spin–orbit splittings at the band edges", "method": {"name": "r²SCAN with spin–orbit coupling", "program": "dft", "known_error": "In our tests on 11 semiconductors with no atom heavier than tellurium, r²SCAN's split-off energies were typically 5% under the measured ones (in Carrier and Wei, arXiv:cond-mat/0403409), while its gaps are usually too narrow, and its spin splittings have had only one test against measurement (Sakano et al., arXiv:1205.3005)."}, "notes": ["The bands, and so the gap, were made self-consistent with spin–orbit coupling, with no atom moved.", "The crystal has an inversion, which with time reversal keeps every level twofold, so no band's spins are split.", "The remaining notes are on the crystal's structure and ground state.", "The gap in r²SCAN is typically 20 to 30% too narrow, by our tests."], "values": {"r²SCAN_gap_without_the_coupling_eV": 6.13, "r²SCAN_gap_with_the_coupling_eV": 6.12, "valence_top_at": "Γ", "conduction_bottom_at": "Γ", "valence_spin_splitting_meV": 0, "valence_spin_splitting_coefficient_α_eV_Å": 0, "conduction_spin_splitting_meV": 0, "conduction_spin_splitting_coefficient_α_eV_Å": 0}, "structure": {"cell": {"a": 9.944, "b": 6.867, "c": 4.899}, "sites": [["Na", "4c", 0.1122, 0.25, 0.2389], ["Li", "8d", 0.1558, 0.0004, 0.7092], ["P", "4c", 0.4027, 0.25, 0.7023], ["O", "4c", 0.0562, 0.25, 0.7428], ["O", "4c", 0.3804, 0.25, 0.3888], ["O", "8d", 0.1618, 0.5657, 0.3251]], "relaxed_in": "r²SCAN", "starting_structure": "a measured one from the Crystallography Open Database"}, "ground_state": {"method": "r²SCAN", "program": "dft", "energy_above_hull_meV_per_atom": 0, "magnetic_order": "none"}, "notes_on_the_results": {"notes": ["Without the coupling, neither edge is a threefold level that lies clear of the other bands, so no split-off energy is given."]}, "run_times": {"this_property": ["r²SCAN+SOC single point with band energies (32 atoms, 36 k-points, with a search for the band edges over many further k-points): 20 s on 16 vCPUs (AMD EPYC)."]}}